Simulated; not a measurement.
{"formula": "Al2O3", "crystal": "Al2O3", "space_group": "R-3c", "property": "how much a point defect lowers the lattice thermal conductivity", "of": {"defect": "Cu between the atoms", "charge": 2, "unpaired_electrons": 1, "masses_amu": {"Cu": 63.5}, "1e20_per_cm3_as_percent_of_the_atoms": 0.085}, "series": ["Defects between the atoms in Al2O3, at a charge of +2, as scatterers of heat", "Cu between the atoms in Al2O3, at each charge, as a scatterer of heat", "Cu between the atoms in different crystals, at a charge of +2, as a scatterer of heat"], "method": {"programs": "VASP 6.6.1 for the forces, phono3py 4.13 for three-phonon scattering and the Boltzmann equation, FourPhonon 1.3 for four-phonon scattering, and our own scripts for the sum over the three lowest branches, isotope scattering (by Tamura's formula), relaxations, force constants and T-matrix", "steps": ["The defect's spin and starting structure were taken from a separate search of ours in VASP, among several structures. By that search's energies in r²SCAN, set against HSE06's band edges, this is its stable charge for Fermi levels from 1.26 to 2.89 eV above the valence-band top, in a gap of 8.11 eV.", "It was relaxed in r²SCAN in supercells of 80 and 160 sites, and from r²SCAN's structure in HSE06 and in PBEsol in 80, each at that method's own lattice constants, in a uniform background charge, with its spin held. Its distances and stretching constants are given for the large supercell in r²SCAN, and for the small one in the other two. ", "In each of those, force constants were calculated for the guest and its first neighbours, and for any far-moved or spin-bearing atoms and their neighbours, by moves of ±0.02 Å, with symmetry used for equivalent atoms. In r²SCAN's small supercell that was done for the nearest 15 atoms, out to about the second neighbours, and every method takes the outer ones' part from there. In r²SCAN's large supercell it was also done for 8 atoms at the ends of the bonds beyond those that the strain weakens most, and every method takes their part from there. HSE06 and PBEsol take the change from the small supercell to the large one from r²SCAN. Further out, to about 8 Å, the change in the force constants comes from the defect's strain and the pure crystal's third-order constants.", "Each phonon's rate of scattering is the T-matrix's, which holds to all orders for one defect in an endless crystal (after Mingo and others, 2010). It's averaged over the defect's orientations, multiplied by the concentration, and added to the phonon's other rates. A rate that is given for a frequency is a weighted mean over the phonons within about 12% of it, each scaled to it as the fourth power (or within about 20% and as the square, for the pure crystal's). So near a sharp resonance it can be far from the rate at that very frequency. Mass and bonds interfere, so their separate parts don't add up to the whole. A resonance here is a frequency at which one scattering channel's phase shift rises through an odd multiple of π/2, where that channel scatters as strongly as it can. It may be sharp or very broad, and is counted only if the shift goes on by at least 0.1π before it falls back. The shifts are found with the crystal's spectrum smoothed over about 0.2% of its highest frequency, so a resonance that needs a sharper feature of that spectrum, such as a flat band's edge, isn't counted. In 200 tests on coarser grids of frequencies and wavevectors, 96% gave the same result within 3%. In the others the lowest resonance moved by up to 60%, or was found on only one grid.", "The pure crystal was relaxed in each method, at 0 K and with no thermal expansion. HSE06's was relaxed in r²SCAN with the hybrid's change in the forces and stress added, as found in a supercell of 80 atoms.", "Its harmonic force constants come from moving each atom by ±0.02 Å, in r²SCAN in a supercell of 160 atoms. HSE06's and PBEsol's are those, plus the method's own difference from r²SCAN in 80 atoms. Each supercell has one k-point, away from Γ, and a cutoff of 420 eV. The dipoles' long-range part has VASP's Born charges in PBEsol, and the electronic permittivity in r²SCAN from our DFT code. It's multiplied by 1.01 in HSE06 and 0.92 in PBEsol, as fitted to their distant force constants.", "Its third- and fourth-order constants were fitted to the forces in small, randomly shaken supercells, in r²SCAN and in PBEsol. HSE06 has no fit of its own. It takes r²SCAN's, with the third order multiplied by 0.99, the ratio of the two methods' cubic forces in one shaken supercell.", "The conductivity is the lattice's alone, with three-phonon, four-phonon and natural isotope scattering, and is a mean over directions unless one is named. Relaxation times were summed over a mesh of 2,535 wavevectors, except in the three lowest branches, which our own script summed over 6,000 distinct ones that crowd towards Γ. There the three- and four-phonon rates are interpolated, with the three-phonon ones near Γ calculated on meshes two and four times as fine. For longer waves than were calculated, both are taken to fall as the square of the frequency. What the full solution of the Boltzmann equation adds to the relaxation times' result was taken from a mesh of 441 wavevectors, and the tunnelling between branches was added."], "known_error": "This method missed our pass mark against measurements at 300 K. For 11 impurities that give few free carriers, r²SCAN's added thermal resistivity is typically off by a factor of 1.6, either way, where the mark was 1.5. The worst three are off by 2.5 to 3, and the conductivity itself typically by 22%. Of 21 pairs of their samples that differ clearly, 15 are in the right order. A twelfth impurity gave no result. No oxide or interstitial is in that check. It's much worse for dopants that give free carriers. For five in Si, 3C-SiC and GaN, the measured added resistivity is typically four times r²SCAN's, and can be far more, probably because the carriers' own scattering is left out. So these values aren't those of a crystal with that many free carriers. The change in the force constants is cut off beyond the nearest atoms, in every method alike. Against r²SCAN's own forces for a frozen sound wave, on ten dopants, that put the bonds' part of the scattering off by about 10% in the middle of the acoustic band, and by a typical factor of 1.5 (2.7 at worst) at the lowest frequencies tested, either way. Against published calculations of 12 defects, r²SCAN's added resistivity is within 40% for nine. For three shallow dopants it's about two to four times smaller than theirs, which we haven't explained."}, "results": {"r²SCAN": {"mean_conductivity_at_300_K_without_free_carriers_W_per_m_K": {"pure": 38.8, "1e17 per cm³": 38.8, "1e18 per cm³": 38.4, "1e19 per cm³": 35.3, "1e20 per cm³": 22.9, "1e21 per cm³": 8.58}, "defects_per_cm3_that_lower_it_by": {"a tenth": 1.1e+19, "half": 1.6e+20}, "with_1e20_defects_per_cm3": {"fall_at_300_K_percent": 41, "added_thermal_resistivity_at_300_K_m_K_per_kW": 18, "conductivity_at_300_K_with_part_of_the_scattering_W_per_m_K": {"the change of the bonds alone, as if the guest had no mass": 24.2}, "other_conductivities_W_per_m_K": {"across c, at 300 K": {"pure": 38.9, "with_defects": 23.1}, "along c, at 300 K": {"pure": 38.7, "with_defects": 22.7}, "at 200 K": {"pure": 76.0, "with_defects": 32.6}, "at 400 K": {"pure": 26.5, "with_defects": 18.1}, "at 600 K": {"pure": 16.7, "with_defects": 13.1}, "with boundaries that limit free paths to 20 nm, at 300 K": {"pure": 13.3, "with_defects": 9.94}, "with boundaries that limit free paths to 100 nm, at 300 K": {"pure": 22.5, "with_defects": 14.3}, "with boundaries that limit free paths to 1000 nm, at 300 K": {"pure": 32.2, "with_defects": 18.3}}, "below_which_half_of_the_heat_is_carried_by_relaxation_times_at_300_K": {"frequency_THz": {"pure": 5.1}, "free_path_nm": {"pure": 53}}, "mean_scattering_rates_of_phonons_at_300_K_per_ns": {"2 THz": {"by_the_defects": 35, "by_their_bonds_alone": 34, "in_the_pure_crystal": 33}, "3 THz": {"by_the_defects": 340, "by_their_bonds_alone": 340, "in_the_pure_crystal": 75}, "4 THz": {"by_the_defects": 210, "by_their_bonds_alone": 190, "in_the_pure_crystal": 130}, "6 THz": {"by_the_defects": 220, "by_their_bonds_alone": 150, "in_the_pure_crystal": 260}, "8 THz": {"by_the_defects": 190, "by_their_bonds_alone": 200, "in_the_pure_crystal": 360}, "12 THz": {"by_the_defects": 190, "by_their_bonds_alone": 190, "in_the_pure_crystal": 350}}}, "lowest_resonance": {"frequency_THz": 3.2}, "the_guest's_neighbours": [{"to": "2 O", "distance_Å": 1.92, "stretching_constant_eV_per_Å2": 9.4}, {"to": "2 O", "distance_Å": 2.01, "stretching_constant_eV_per_Å2": 6.3}, {"to": "2 O", "distance_Å": 2.03, "stretching_constant_eV_per_Å2": 5.8}, {"to": "2 Al", "distance_Å": 2.24, "stretching_constant_eV_per_Å2": 9.5}], "principal_stiffnesses_against_moving_that_atom_alone_eV_per_Å2": {"Cu": [15.0, 19.7, 29.5]}}, "HSE06": {"mean_conductivity_at_300_K_without_free_carriers_W_per_m_K": {"pure": 36.7, "1e17 per cm³": 36.7, "1e18 per cm³": 36.5, "1e19 per cm³": 34.8, "1e20 per cm³": 25.9, "1e21 per cm³": 12.1}, "defects_per_cm3_that_lower_it_by": {"a tenth": 2.2e+19, "half": 3.2e+20}, "with_1e20_defects_per_cm3": {"fall_at_300_K_percent": 29, "added_thermal_resistivity_at_300_K_m_K_per_kW": 11, "conductivity_at_300_K_with_part_of_the_scattering_W_per_m_K": {"the change of the bonds alone, as if the guest had no mass": 27.4}, "other_conductivities_W_per_m_K": {"across c, at 300 K": {"pure": 36.7, "with_defects": 26.1}, "along c, at 300 K": {"pure": 36.6, "with_defects": 25.6}, "at 200 K": {"pure": 71.3, "with_defects": 41.1}, "at 400 K": {"pure": 25.2, "with_defects": 19.6}, "at 600 K": {"pure": 15.9, "with_defects": 13.6}, "with boundaries that limit free paths to 20 nm, at 300 K": {"pure": 12.9, "with_defects": 9.9}, "with boundaries that limit free paths to 100 nm, at 300 K": {"pure": 21.5, "with_defects": 14.9}, "with boundaries that limit free paths to 1000 nm, at 300 K": {"pure": 30.5, "with_defects": 20.6}}, "below_which_half_of_the_heat_is_carried_by_relaxation_times_at_300_K": {"frequency_THz": {"pure": 5.1}, "free_path_nm": {"pure": 51}}, "mean_scattering_rates_of_phonons_at_300_K_per_ns": {"2 THz": {"by_the_defects": 3.5, "by_their_bonds_alone": 3.1, "in_the_pure_crystal": 35}, "3 THz": {"by_the_defects": 23, "by_their_bonds_alone": 20, "in_the_pure_crystal": 80}, "4 THz": {"by_the_defects": 96, "by_their_bonds_alone": 75, "in_the_pure_crystal": 140}, "6 THz": {"by_the_defects": 240, "by_their_bonds_alone": 180, "in_the_pure_crystal": 280}, "8 THz": {"by_the_defects": 210, "by_their_bonds_alone": 200, "in_the_pure_crystal": 380}, "12 THz": {"by_the_defects": 190, "by_their_bonds_alone": 200, "in_the_pure_crystal": 380}}}, "lowest_resonance": {"frequency_THz": 4.9}, "the_guest's_neighbours": [{"to": "2 O", "distance_Å": 1.93, "stretching_constant_eV_per_Å2": 8.6}, {"to": "2 O", "distance_Å": 1.95, "stretching_constant_eV_per_Å2": 8.1}, {"to": "2 O", "distance_Å": 2.06, "stretching_constant_eV_per_Å2": 5.4}, {"to": "2 Al", "distance_Å": 2.25, "stretching_constant_eV_per_Å2": 9.7}], "principal_stiffnesses_against_moving_that_atom_alone_eV_per_Å2": {"Cu": [16.3, 21.3, 30.7]}}, "PBEsol": {"mean_conductivity_at_300_K_without_free_carriers_W_per_m_K": {"pure": 35.9, "1e17 per cm³": 35.9, "1e18 per cm³": 35.7, "1e19 per cm³": 33.9, "1e20 per cm³": 24.9, "1e21 per cm³": 11.3}, "defects_per_cm3_that_lower_it_by": {"a tenth": 2e+19, "half": 2.9e+20}, "with_1e20_defects_per_cm3": {"fall_at_300_K_percent": 31, "added_thermal_resistivity_at_300_K_m_K_per_kW": 12, "conductivity_at_300_K_with_part_of_the_scattering_W_per_m_K": {"the change of the bonds alone, as if the guest had no mass": 26.3}, "other_conductivities_W_per_m_K": {"across c, at 300 K": {"pure": 36.1, "with_defects": 25.2}, "along c, at 300 K": {"pure": 35.5, "with_defects": 24.2}, "at 200 K": {"pure": 69.5, "with_defects": 38.8}, "at 400 K": {"pure": 24.7, "with_defects": 18.9}, "at 600 K": {"pure": 15.6, "with_defects": 13.2}, "with boundaries that limit free paths to 20 nm, at 300 K": {"pure": 12.7, "with_defects": 9.72}, "with boundaries that limit free paths to 100 nm, at 300 K": {"pure": 21.2, "with_defects": 14.5}, "with boundaries that limit free paths to 1000 nm, at 300 K": {"pure": 29.9, "with_defects": 19.8}}, "below_which_half_of_the_heat_is_carried_by_relaxation_times_at_300_K": {"frequency_THz": {"pure": 5.0}, "free_path_nm": {"pure": 49}}, "mean_scattering_rates_of_phonons_at_300_K_per_ns": {"2 THz": {"by_the_defects": 4.6, "by_their_bonds_alone": 4.1, "in_the_pure_crystal": 36}, "3 THz": {"by_the_defects": 33, "by_their_bonds_alone": 28, "in_the_pure_crystal": 81}, "4 THz": {"by_the_defects": 160, "by_their_bonds_alone": 100, "in_the_pure_crystal": 140}, "6 THz": {"by_the_defects": 210, "by_their_bonds_alone": 180, "in_the_pure_crystal": 280}, "8 THz": {"by_the_defects": 190, "by_their_bonds_alone": 190, "in_the_pure_crystal": 360}, "12 THz": {"by_the_defects": 200, "by_their_bonds_alone": 200, "in_the_pure_crystal": 380}}}, "lowest_resonance": {"frequency_THz": 4.4}, "the_guest's_neighbours": [{"to": "2 O", "distance_Å": 1.94, "stretching_constant_eV_per_Å2": 7.9}, {"to": "2 O", "distance_Å": 1.96, "stretching_constant_eV_per_Å2": 7.1}, {"to": "2 O", "distance_Å": 2.07, "stretching_constant_eV_per_Å2": 4.6}, {"to": "2 Al", "distance_Å": 2.24, "stretching_constant_eV_per_Å2": 9.2}], "principal_stiffnesses_against_moving_that_atom_alone_eV_per_Å2": {"Cu": [13.2, 18.3, 27.4]}}}, "agreement": "At 300 K, 1e20 of these defects per cm³ lower the mean conductivity by 41% in r²SCAN, 29% in HSE06 and 31% in PBEsol. So the methods roughly agree on the added resistivity, whose largest value is 1.58 times the smallest. The lowest resonance is at 3.2 THz in r²SCAN, 4.9 THz in HSE06 and 4.4 THz in PBEsol.", "structure": {"host": {"cell_in_Å": {"r²SCAN": {"a": 4.754, "c": 12.98}, "HSE06": {"a": 4.751, "c": 12.973}, "PBEsol": {"a": 4.773, "c": 13.008}}, "sites_in_r²SCAN": [["Al", "12c", 0.0, 0.0, 0.1482], ["O", "18e", 0.3063, 0.0, 0.25]], "starting_structure": "a measured one from the Crystallography Open Database"}, "the_guest's_place_in_r²SCAN_as_fractions_of_the_cell": [0.667, 0.333, 0.333], "nearby_atoms_in_r²SCAN_in_Å_from_the_guest_with_x_along_a_and_y_in_the_plane_of_a_and_b": [["Cu", 0.0, 0.0, 0.0], ["O", 0.75, -1.4, 1.07], ["O", -0.75, 1.4, -1.07], ["O", 0.88, 1.4, 1.14], ["O", -0.88, -1.4, -1.14], ["O", -1.67, 0.06, 1.15], ["O", 1.67, -0.06, -1.15], ["Al", -0.02, 0.02, 2.24], ["Al", 0.02, -0.02, -2.24], ["Al", 2.44, 1.41, -0.26], ["Al", -2.45, 1.39, -0.22], ["Al", 0.0, -2.82, -0.26], ["Al", -2.44, -1.41, 0.26], ["Al", 0.0, 2.82, 0.26], ["Al", 2.45, -1.39, 0.22]]}, "notes": {"on all the methods": ["These values are for this defect alone, spread at random, with no clusters or precipitates. The higher concentrations may be far more than the crystal can dissolve.", "A charged defect comes with free carriers or with other defects that balance its charge, and their own scattering is left out, as is any heat that carriers conduct. For a shallow dopant, the free carriers can scatter more than the dopant does.", "The charge's pull on the ions is included only within the supercell. In 16 tests in r²SCAN, carrying it on to 11 Å by Coulomb's law typically raised the added resistivity by about 10% (from −4 to +21%), so it's probably a little low here, unless other charges screen that pull. The rates at the lowest frequencies typically rose by half, and at most nearly threefold, while some others fell. In 56 more tests it moved the lowest resonance by over 10% in about a tenth, and at most by a factor of two.", "Scattering by the defect's spin, or by its hopping between equivalent distortions, is left out.", "Spin–orbit coupling is left out.", "In r²SCAN, the added resistivity at 1e20 per cm³ changes by under 0.1% without the finest mesh of wavevectors, by relaxation times, and by 0.36% if the second neighbours' own force constants come from the strain alone.", "One of the pure crystal's shear moduli can be found from its long waves in two ways, which elasticity requires to agree. As speeds of sound, they differ by 7% in r²SCAN, probably from errors in the supercell's most distant force constants. ", "The pure crystal's own force constants and scattering rates were calculated once beforehand, in 304 core-hours, which the runs below leave out.", "VASP prints its BRMIX warning once in a charged cell's first, rough run, since that starts from neutral atoms' density. That one is harmless."], "on PBEsol": ["Its highest filled level lies only 0.18 eV below the lowest empty one of that spin. The force constants are sensitive to that gap, and phonons may also scatter by exciting the electrons, which is left out."]}, "run_times": ["r²SCAN relaxation in VASP, 2 runs (81 atoms): 963 to 1,602 s each on 16 vCPUs (AMD EPYC, Intel Xeon).", "r²SCAN force constants in VASP, 2 runs (81 atoms): 1,901 to 2,944 s each on 16 vCPUs (AMD EPYC, Intel Xeon).", "the change in the force constants, and the supercell's stability, 5 runs: 2 s each on 4 vCPUs (AMD EPYC, Intel Xeon).", "r²SCAN relaxation in VASP, 2 runs (161 atoms): 613 to 2,810 s each on 32 vCPUs (AMD EPYC, Intel Xeon).", "r²SCAN force constants in VASP, 9 runs (161 atoms): 1,192 to 2,054 s each on 32 vCPUs (AMD EPYC, Intel Xeon).", "the T-matrix, and the Boltzmann equation in phono3py, 3 runs: 246 to 252 s each on 16 vCPUs (AMD EPYC, Intel Xeon).", "the scattering's phase shifts, for any resonances, 3 runs: 67 to 73 s each on 16 vCPUs (AMD EPYC, Intel Xeon).", "HSE06 relaxation in VASP, 3 runs (81 atoms): 788 to 2,172 s each on 16 vCPUs (AMD EPYC, Intel Xeon).", "HSE06 single point, with the orbitals' phases, in VASP (81 atoms): 539 s on 16 vCPUs (Intel Xeon).", "HSE06 force constants in VASP, 5 runs (81 atoms): 2,121 to 4,912 s each on 16 vCPUs (Intel Xeon).", "PBEsol relaxation in VASP (81 atoms): 469 s on 16 vCPUs (AMD EPYC).", "PBEsol force constants in VASP (81 atoms): 1,411 s on 16 vCPUs (AMD EPYC)."]}